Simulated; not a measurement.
{"film": "amorphous In–Si oxide (In:Si = 5:1)", "defect": "an oxygen vacancy", "series": "Oxygen vacancies in amorphous In–Si oxide (In:Si = 5:1), from site to site", "method": "Plane-wave PAW DFT in our DFT code, at the one k-point (¼, ¼, ¼) and at the film's own fixed lattice. r²SCAN found the structures, with the middle of a smooth cutoff at 330 eV in the searches and then at 540 eV. HSE06, DD-PBE0 and HISS are single points at those structures, at 510 eV. DD-PBE0 has 1/ε∞ = 0.274 of exact exchange, by the film's calculated ε∞, and HISS is a double range-separated hybrid. An even number of electrons was relaxed without spin, and then tested for a lower magnetic state in r²SCAN, but in the hybrids only at saddles with a narrow gap. \"HSE06, relaxed\" is no single point, but has each structure converged again in HSE06. At each charge DFT relaxed starting structures about the site, and for a full shell that stayed there a learned potential proposed more. The lowest form at the site was taken, which needn't be the lowest in the cell. Where hops were searched, it then settled, step by step, into any lower minimum that it reaches with its electrons kept, either over less than 0.2 eV or, if that minimum is no hop away, by a way no higher than its lowest hop. Values are for the settled form unless they say otherwise. A vacancy lies at that O site of the perfect film which is left over when all O are matched to those by the least movement, so it can move while trapped electrons stay on some of the same metals. An ionised one often settles at another site, and its main level then includes that move. Annealing, which wasn't done, would let an ionised one find lower sites and the glass close up further about it, and so raise its levels. Where no other start held two electrons, some moved metals or an O by 1 to 3 Å to make room for them, and how fast such a form arises is unknown. A formation energy has the Fermi level at the conduction edge, counts O from ½O₂ and H from ½H₂ at rest, and has Kumagai and Oba's correction for a charge's images. A level (q/q′) is the Fermi level at which those charges tie. Levels are counted from the same method's conduction edge in the perfect cell, with its atoms at rest, so a negative one is in the gap and a positive one in the band. That edge is at Γ, from a 2×2×2 mesh. Electrons that spread over more than a quarter of the atoms are the band's, and give no value. Atoms' shares and charges, lengths and harmonic wavenumbers are r²SCAN's. A free energy adds the ideal gas and three modes for each atom that comes or goes, and no other change in the film's vibrations or edges. To see whether the glass itself had relaxed, each full shell's form was undone, with any missing O put back in the best of up to 25 holes. A form one hop away wasn't, and may include such a gain. It's the end of one of the lowest few hops, and others may end lower. A metal counts as bonded to O and to H within 2.65 and 2.45 Å for In and 2.15 and 1.95 Å for Si. A bond to O is broken or made if it passes that by 0.15 Å on both sides. Coordinates are in Å from the O, the vacant site, the H or the middle of two H.", "film's_making": "The film is modelled by 6 cubic and periodic cells of 155 atoms, with no surface and no hydrogen of their own. They're fully oxidised (In at +3, Si at +4), so no cation dopes them, and they have no carriers. A learned potential cooled each from a melt, at 30 K/ps from 1,900 to 700 K, at no pressure. Its cations began mixed at random, and cells so small can't show whether they would separate. r²SCAN relaxed the cells to zero pressure, though a cube keeps a shear stress, mostly of 1 to 2 GPa, and aged them: it put a vacancy (neutral, and +2) or a proton at each O, or a hydride beside each metal atom, relaxed, undid that and relaxed again, and kept forms that were over 0.04 eV lower with no O–O or metal–metal bond. A wider search can still find lower ones. A sputtered or ALD film isn't made so, and its structure may differ.", "known_errors": "A random sample of defects was repeated, across some tens of amorphous oxides of In or Sn with various other cations. At the same structures, 34 r²SCAN levels differed in VASP by 0.03 eV, and 70 formation energies by 0.05 (root mean squares; 2 and 4% of the gap). From each method's conduction edge, 136 levels lay on average 0.53 eV higher in r²SCAN than in the RPA with G₀W₀'s edge, and 0.38 higher in HSE06 (20 and 14% of G₀W₀'s gap). DD-PBE0's and HISS's differed from the RPA's by 2 and 4% of it (root mean squares), though their gaps are 19 and 23% wider. None of those was a one-electron level, or that of a hydroxyl's own search. The following tests are of the same methods in amorphous In–Ga–Zn oxides, and not in this film. At 34 sites r²SCAN's search was repeated with twice the effort and another seed. Of their 60 forms, 49 kept their energy within 0.05 eV. Seven came out lower, by up to 0.4 eV (about 30% of r²SCAN's gap), and four higher, by up to 0.75. Forms in five compositions were relaxed again in cells eight times as large, in r²SCAN at the lower cutoff and with no new search. Some bare vacancies then gave their electrons to the band, and fell by 0.4 to 1.5 eV (30% of r²SCAN's gap or more), so the small cell can hold forms that a film wouldn't. They were all three neutral ones whose filled level lay within 0.3 eV of the conduction edge, three of 13 from there to 0.7, and seven of nine at +1 within 0.6, but none of 13 deeper forms. With electrons kept at the defect, 39 levels moved by 0.05 eV (root mean square; 4% of that gap), and 81 formation energies by 0.06, but 20 others, in which more than five atoms move over 0.5 Å, by 0.18 (15%). Where the ionised vacancy barely stays at its site, how far it settles depends on the search. ", "lab_check": "Nothing that this method gives for defects in this film has been checked against measurements. Against six measured amorphous oxides with Sn or Mg, HSE06's gaps were on average 31% too narrow, and HISS's and DD-PBE0's 12 and 15% off (root mean squares). What follows is of the same method in oxides of In, Ga and Zn alone. We found no measured thermodynamic level or formation energy of this defect in an amorphous film, so those and their trends with composition are unchecked. In crystalline ZnO, each method makes the vacancy deep, with no stable +1 charge, as is observed. Its filled level's depth there was 32% (1.0 eV) less than its absorption peak's energy in HSE06, which misses our bar of 0.8 eV, and 9 to 11% less in DD-PBE0 and HISS. With no bar set, 53 neutral vacancies' filled levels in amorphous InGaZnO₄ were compared with the mean optical depths of states in two sorts of transistor, which were put down to vacancies only by comparison with DFT. On average HSE06's were 17 and 31% too shallow, DD-PBE0's 36 and 13% too deep, and HISS's within 15%. HSE06's gap of amorphous InGaZnO₄ is 21% under measured ones, and DD-PBE0's and HISS's are 8 to 9% over.", "cell": {"atoms": "In50 Si10 O95", "side_Å": 12.83, "film's_density_g/cm³": 6.14}, "site": "cell 3, site 82 (In2Si), an O that was chosen at random, apart from its cell's others", "that_O_in_the_perfect_film": {"its_metals_(and_how_many_O_each_has)": "Si at 1.63 Å (4 O), In at 2.15 Å (5 O), In at 2.44 Å (6 O)", "Bader_charge_e": -1.54, "electron's_potential_energy_over_the_mean_at_O_eV": -0.04, "atoms_within_3.5_Å_xyz": "O 0.00 0.00 0.00; Si 1.37 0.13 0.89; In -2.00 -0.52 0.58; In -0.41 0.20 -2.39; O 1.90 -1.45 0.96; O 2.51 1.09 0.26; O -2.23 -0.41 -1.56; O 1.13 0.64 2.43; O 1.48 0.85 -2.39; O -0.24 3.00 -0.34; O 0.25 -2.03 -2.39; O -1.57 -1.11 2.48; In 1.65 -2.57 -0.88; In 1.65 2.63 -1.25; O -3.05 1.32 0.55"}, "cell's_gap_eV": {"r²SCAN": 1.38, "HSE06": 2.37, "DD-PBE0": 3.3, "HISS": 3.31, "HSE06, relaxed": 2.46}, "calculated_static_permittivity_in_the_correction": 13.7, "charges": [{"charge": "+2", "starting_structures": "22, of which 3 went to another place or bonding", "film's_change": {"furthest_move": "In by 1.39 Å", "move_over_0.5_Å": "1 In, 3 O and 1 Si", "bonds_broken": "4 In–O", "bonds_made": "4 In–O and 1 Si–O"}, "atoms_within_3.5_Å_xyz": "O 1.25 -1.20 0.74; Si 2.03 0.13 1.28; In -2.30 -0.55 0.71; O -2.09 -0.39 -1.41; O 1.40 0.67 -2.22; In -0.50 0.20 -2.68; O 1.07 0.89 2.35; O 2.71 1.11 0.22; O -0.28 2.93 -0.36; O -1.32 -1.28 2.36; In 1.57 -2.47 -0.94; O 0.25 -1.99 -2.53; In 1.64 2.56 -1.19; O -2.91 1.49 0.56", "formation_energy_eV": {"r²SCAN": 2.17, "HSE06": 2.3, "DD-PBE0": 3.13, "HISS": 3.31, "HSE06, relaxed": 2.36}, "of_which_the_images'_correction_in_r²SCAN_eV": 0.25}, {"charge": "+1", "starting_structures": "4, of which 4 gave electrons to the conduction band", "no_form": "r²SCAN found none here, and the hybrids weren't tried."}, {"charge": "0", "starting_structures": "31, of which 9 gave electrons to the conduction band", "trapped_electrons": {"of_the_highest_filled_level": "Si with 3 O has 18% (and gains 0.79 e), In with 3 O has 18% (and gains 0.59 e)", "closest_of_those_metals": "Si–In at 2.67 Å, against 3.45 in the perfect film"}, "film's_change": {"furthest_move": "In by 0.98 Å", "move_over_0.5_Å": "1 In", "bonds_broken": "1 In–O", "bonds_made": "1 In–O"}, "atoms_within_3.5_Å_xyz": "In -1.33 0.21 0.61; Si 1.30 0.17 1.03; O 1.49 -1.45 0.83; O -2.00 -0.34 -1.37; O 2.42 1.08 0.32; In -0.48 0.18 -2.71; O 1.40 0.75 -2.31; O -0.34 2.87 -0.34; O -1.61 -0.87 2.42; O 1.44 0.43 2.66; O 0.35 -2.06 -2.43; In 1.60 2.58 -1.22; In 1.68 -2.69 -0.90; O -3.01 1.46 0.56", "trapped_electrons'_Kohn–Sham_level_eV": {"r²SCAN": -1.1, "HSE06": -1.75, "DD-PBE0": -2.61, "HISS": -2.37, "HSE06, relaxed": -1.83}, "formation_energy_eV": {"r²SCAN": 4.77, "HSE06": 4.55, "DD-PBE0": 4.61, "HISS": 5.04, "HSE06, relaxed": 4.57}}], "level_(+2/0)_from_the_conduction_edge_eV": {"r²SCAN": 1.3, "HSE06": 1.13, "DD-PBE0": 0.74, "HISS": 0.86, "HSE06, relaxed": 1.1}, "stable_charge_at_the_conduction_edge,_before_any_hop": {"r²SCAN": "+2", "HSE06": "+2", "DD-PBE0": "+2", "HISS": "+2", "HSE06, relaxed": "+2"}, "those_methods_agree_on_it": true, "note_on_the_runs": "A run of rough relaxations has up to four, with the time of all and the steps of the longest.", "run_times": ["rough r²SCAN relaxations of a search, in our DFT code, 35 runs (154 to 155 atoms): 64 to 1,514 s each on 4 vCPUs (AMD EPYC, Intel Xeon).", "relaxations with a learned potential, and not DFT, 2 runs (154 atoms): 6 to 7 s each on one shared H100.", "r²SCAN relaxation and single point, in our DFT code, 4 runs (154 to 155 atoms): 200 to 564 s each on 8 vCPUs (AMD EPYC, Intel Xeon).", "single points in HSE06, DD-PBE0, HISS, with the search for lower states, in our DFT code, 2 runs (154 atoms): 652 to 863 s each on 16 vCPUs (AMD EPYC, Intel Xeon).", "HSE06 relaxation and single point, in our DFT code, 2 runs (154 atoms): 509 to 562 s each on 16 vCPUs (AMD EPYC, Intel Xeon).", "the molecule O₂ in each method, in our DFT code (2 atoms): 195 s on 8 vCPUs (AMD EPYC).", "r²SCAN force constants by finite differences, in our DFT code (155 atoms): 350 s on 8 vCPUs (Intel Xeon).", "single points in HSE06, DD-PBE0, HISS, with the search for lower states, in our DFT code (155 atoms): 51 s on one H100.", "HSE06 relaxation and single point, in our DFT code (155 atoms): 26 s on one H100.", "single points in r²SCAN, HSE06, DD-PBE0, HISS, with the search for lower states, in our DFT code (155 atoms): 2,257 s on 32 vCPUs (AMD EPYC).", "single points in HSE06, with the search for lower states, in our DFT code (155 atoms): 869 s on 32 vCPUs (AMD EPYC)."]}